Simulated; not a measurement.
{"formula": "Cs2LiLaCl6", "space_group": "Fm-3m", "property": "orbital make-up of the electronic states", "method": {"name": "r²SCAN+rVV10, with Löwdin's projections of the states", "program": "our DFT code", "known_error": "In our tests on 61 crystals, our DFT code and VASP agreed within 0.05 eV on a centre and 1 point on a share nine times in ten, but another choice of orbitals often changes a share by 10 to 60% of itself, and typically moves a centre by 0.1 eV, or by 0.3 for an early metal's d and 0.7 for a metal's p."}, "notes": ["Our DFT code projects the states on free atoms' orbitals, made orthogonal by Löwdin's method, and our own script averages over energy, so counts and shares are approximate.", "A shell's centre is the mean energy of the middle 80% of its filled states, over all its element's atoms, and its marks are the means around their 10% and 90% points. Its count includes its share of the bonds, so a formally empty shell has one too.", "Energies are from the valence-band top, and states are counted down to −12 eV, or −17 for Cs 5p, La 5d and Cl 3p. A shell may have gaps between its marks, so its centre is a mean and needn't be a level. Weight in a distant band can pull a mark far out, and the centre too.", "The shares of the highest filled and the lowest empty state are means over any states that are degenerate with them. Those within 0.3 eV can differ, since a flatter band nearby can outweigh that state.", "The rest of the states lies in shells that aren't named, such as most elements' outer s, or in no orbital, as between the atoms. Most metals' empty p shells aren't projected on, so their neighbours' counts and shares take in part of that weight.", "The empty d shell of Cs isn't projected on, so the other atoms' shares take in part of that weight.", "The d shell of La is wide enough to take in part of the neighbours' states, so its weight in the filled states can be too high.", "The f shell of La is empty in the free atom, so its count is mixed in from other states, and its weight in the filled states depends much on the projection.", "r²SCAN puts the empty f levels of La too low, so their share of the lowest empty states can be too high.", "These states are calculated without spin–orbit coupling, which would split Cs 5p.", "The remaining notes are on the crystal's structure and ground state.", "The gap of a halide in r²SCAN+rVV10 is typically 25 to 35% too narrow, by our tests."], "values": {"filled_shells": {"Cs 5p": {"electrons_per_atom": 6.0, "centre_eV": -5.88, "lower_mark_eV": -6.0, "upper_mark_eV": -5.8}, "La 5d": {"electrons_per_atom": 1.6, "centre_eV": null, "lower_mark_eV": null, "upper_mark_eV": -0.9}, "La 4f": {"electrons_per_atom": 0.2, "centre_eV": -0.63, "lower_mark_eV": -1.4, "upper_mark_eV": -0.3}, "Cl 3p": {"electrons_per_atom": 5.6, "centre_eV": -0.96, "lower_mark_eV": -2.0, "upper_mark_eV": -0.3}}, "shares_within_0.3_eV_of_the_valence_band_top_percent": {"Cl 3p": 98, "La 4f": 1, "the rest": 1}, "shares_within_0.3_eV_of_the_conduction_band_bottom_percent": {"La 4f": 96, "Cl 3p": 2, "La 5d": 1, "the rest": 2}, "shares_of_the_highest_filled_state_percent": {"Cl 3p": 100}, "shares_of_the_lowest_empty_state_percent": {"La 4f": 98, "the rest": 2}}, "structure": {"cell": {"a": 10.617}, "sites": [["Cs", "8c", 0.25, 0.25, 0.25], ["Li", "4a", 0, 0, 0], ["La", "4b", 0.5, 0.5, 0.5], ["Cl", "24e", 0.2401, 0, 0]], "relaxed_in": "r²SCAN+rVV10", "starting_structure": "a calculated one from the Materials Project"}, "ground_state": {"method": "r²SCAN+rVV10", "program": "our DFT code", "energy_above_hull_meV_per_atom": 14, "magnetic_order": "none"}, "notes_on_the_results": {"notes": ["Part of La 5d lies far down, among the s bands, which pull its lower mark down to −13.2 eV, and can pull its centre too, which comes out at −3.19 eV, so neither is given as a value.", "The highest energy at which Cs 5p holds most of the states is −5.81 eV, and the next band begins 3.20 eV above that."]}, "run_times": {"this_property": ["Our DFT code, r²SCAN+rVV10 single point with density of states (10 atoms, 4×4×4 k-mesh, 9×9×9 k-mesh for the density of states): 13 s on 16 vCPUs (Intel Xeon)."]}}